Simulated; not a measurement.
{"formula": "RbC2O2", "space_group": "C2/m", "property": "band gap under pressure", "method": {"name": "r²SCAN, from cells of slightly less and more volume with the shape and atoms relaxed, at 0 K", "program": "dft", "known_error": "In our tests of r²SCAN on nine mostly stiff crystals without moments, the gap's dE/d ln V was on average 1.0 eV from the measured one and its dE/dP 7 meV per GPa, though a soft crystal's error per GPa can be many times that."}, "notes": ["The remaining notes are on the crystal's structure and ground state.", "The gap in r²SCAN is typically 20 to 30% too narrow, by our tests."], "caution": "Some of these results are doubtful; see the notes after them.", "structure": {"cell": {"a": 10.587, "b": 6.816, "c": 4.544, "beta": 92.59}, "sites": [["Rb", "4i", 0.1541, 0, 0.2942], ["C", "8j", 0.0508, 0.3918, 0.894], ["O", "8j", 0.1114, 0.26, 0.7706]], "relaxed_in": "r²SCAN", "starting_structure": "a calculated one from the Materials Project"}, "values": {"gap_slope_with_pressure_meV_per_GPa": -42.4, "gap_slope_with_log_volume_eV": 0.77, "least_direct_gap_slope_with_log_volume_eV": 0.43, "hydrostatic_bulk_modulus_GPa": 18.1}, "ground_state": {"method": "r²SCAN", "program": "dft", "energy_above_hull_meV_per_atom": 247, "band_gap_eV": 3.03, "magnetic_order": "none"}, "notes_on_the_results": {"notes": ["With 2% less and more volume (steps of 0.02 in ln V), and the shape and atoms relaxed, the pressure changes by +0.38 and −0.34 GPa, which is a bulk modulus of 18.1 GPa. Each 1% of volume changes a by 0.71%, b by 0.15% and c by 0.10%, and the angles too.", "The r²SCAN gap changes by −16 meV when squeezed and by +15 meV when stretched, so dE/d ln V is 0.77 eV and dE/dP is −42.4 meV per GPa.", "The least direct gap changes by −8 meV when squeezed and by +9 meV when stretched, so its dE/d ln V is 0.43 eV and its dE/dP is −23.4 meV per GPa.", "A slope of under 1 eV in the volume is within the method's error, so even its sign is unsure."]}, "run_times": {"this_property": ["r²SCAN relaxation in a fixed cell, 7 runs (10 atoms, 252 k-points): from 5 s (1 step) to 13 s (4 steps) on 16 vCPUs (AMD EPYC), summing to 64 s.", "r²SCAN single point with band energies, 3 runs (10 atoms, 60 k-points, bands at 66 k-points): 10 to 13 s each on 4 vCPUs (AMD EPYC), summing to 34 s.", "Together these used 19 vCPU-minutes."]}}